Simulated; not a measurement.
{"formula": "Nd4V5Si4O22", "space_group": "P-1", "property": "refractive index and optical absorption", "method": {"name": "r²SCAN+U by independent particles, moved to HSE06's gap, without excitons, local fields, phonons or spin–orbit coupling", "program": "our DFT code", "known_error": "We have no test on magnets or with 4f electrons held in the core, and in our tests on 54 other crystals with direct gaps over 1.2 eV, it missed the refractive index measured below the gap by 3% on average."}, "notes": ["HSE06 can hold up moments and open a false gap in a compound that is really a metal, as many with one d electron or a mixed valence are.", "The onsets share the error of HSE06's gap. In our tests on seven magnetic oxides of Ti or V, HSE06's gap was 0.9 to 2.2 eV wider than the measured one.", "Coordinates of k are in the reciprocal axes of the conventional cell.", "The remaining notes are on the crystal's structure and ground state.", "Nd is calculated as trivalent, with its 4f electrons held in the core, so their moment and levels are left out. Its PAW file is pslibrary's, regenerated with an added f projector that was set by agreement with VASP.", "In our tests on oxides, the gap in r²SCAN with a U missed measured ones by 0.5 eV on average, and was about as often too wide as too narrow.", "r²SCAN+U can choose the wrong magnetic order, or give one to a crystal that really has none.", "With a U, an order of the d orbitals can distort a crystal far more than it really does."], "caution": "Some of these results are doubtful; see the notes after them.", "structure": {"cell": {"a": 5.614, "b": 7.236, "c": 11.041, "alpha": 80.16, "beta": 89.72, "gamma": 67.55}, "sites": [["Nd", "2i", 0.1332, 0.7125, 0.2568], ["Nd", "2i", 0.4152, 0.145, 0.251], ["V", "1a", 0, 0, 0], ["V", "1b", 0, 0, 0.5], ["V", "1c", 0, 0.5, 0], ["V", "1d", 0.5, 0, 0], ["V", "1e", 0.5, 0.5, 0], ["Si", "2i", 0.2011, 0.5921, 0.7293], ["Si", "2i", 0.3669, 0.2754, 0.5428], ["O", "2i", 0.0137, 0.4511, 0.1835], ["O", "2i", 0.0624, 0.8229, 0.6604], ["O", "2i", 0.1503, 0.7001, 0.0143], ["O", "2i", 0.2165, 0.1209, 0.5835], ["O", "2i", 0.2383, 0.0448, 0.868], ["O", "2i", 0.2466, 0.4367, 0.6348], ["O", "2i", 0.2723, 0.9557, 0.1297], ["O", "2i", 0.3233, 0.3747, 0.4009], ["O", "2i", 0.3298, 0.8441, 0.408], ["O", "2i", 0.3607, 0.2863, 0.0221], ["O", "2i", 0.4649, 0.548, 0.8079]], "relaxed_in": "r²SCAN+U (U = 1 eV on V)", "starting_structure": "a measured one from the Crystallography Open Database"}, "values": {"refractive_index_at_long_wavelengths": 2.32, "electronic_permittivity": 5.39, "refractive_index_at_589_nm": 1.87, "refractive_index_at_589_nm_by_polarisation": {"at 31° from b": 1.7, "at 9° from a": 1.98, "nearly perpendicular to the ab plane": 2.01}, "birefringence_at_long_wavelengths": 0.587, "birefringence_at_589_nm": 0.307, "abbe_number": null, "onset_of_direct_absorption_at_1_per_μm_eV": 1.28, "onset_above_band_gap_eV": 0.0, "onset_of_direct_absorption_at_10_per_μm_eV": 1.31, "direct_absorption_at_589_nm_per_μm": 12, "efficiency_of_an_ideal_solar_cell_0.5_μm_thick_by_direct_absorption_percent": 32.1}, "ground_state": {"method": "r²SCAN+U", "program": "our DFT code", "energy_above_hull_meV_per_atom": 0, "magnetic_order_without_4f_moments": "ferromagnetic", "kind_of_order_is_decided_in_this_method": false}, "notes_on_the_results": {"notes": ["Every transition is moved up by 0.90 eV, which makes the least direct gap 1.28 eV, as in HSE06. That is also its band gap.", "The transition across r²SCAN+U's least direct gap, at the zone-boundary point k = (0.5, 0.5, 0.5), is weak: its Kane energy 2|p|²/m is 0.28 eV, as a mean over polarisations. No transition at that point up to 3.0 eV higher has a mean Kane energy of 1 eV. But absorption is strong just above that gap, so the transition across the least direct gap doesn't describe the edge.", "Some polarisation reaches 1 per μm at 1.28 eV, and at 1.78 eV all of them do, a spread of 0.49 eV. The first polarisation lies at 5° from a and the last perpendicular to the ab plane, 89° apart.", "Up to 8 eV, the mean ε₂, smoothed, has a peak of 5.1 at 1.4 eV.", "Light of 589 nm lies above the direct gap, so the index there is the real part of a complex one, which we haven't tested and which can change fast with the wavelength. The mean index doesn't rise from 656 nm to 486, where it is 1.95 and 1.64, so it has no Abbe number.", "Sunlight (AM1.5G) offers 36.3 mA/cm² above the band gap of 1.28 eV, of which a film 500 nm thick on a mirror, with no reflection at its front, absorbs 35.5. With only the radiative loss of a perfect absorber with that gap, a film's efficiency would be 32.1%. That is as uncertain as the absorption near the edge.", "The shift exceeds the gap that it corrects, so the strength of the absorption near the edge is uncertain. Where that absorption is strong, the index is uncertain too, even at long wavelengths. In a magnet one shift for all transitions is crude, and those within an ion's own shell, which colour many such crystals, are missing. The 4f electrons of Nd are held in the core, so every transition from or to them is missing, and the real crystal can absorb light below these onsets.", "The remaining notes are on the crystal's structure and ground state.", "The crystal's relaxation began in space group C2/m with 35 atoms in the primitive cell, and didn't keep that symmetry.", "The magnetic order is undecided, since the lowest states are too close to rank with confidence."]}, "run_times": {"this_property": ["Our DFT code, HSE06 single point with band energies, 2 runs (35 atoms, 18 k-points, bands at 9 k-points, spin-polarised): 51 min to 2.4 h each on 16 vCPUs (AMD EPYC).", "Our DFT code, PBEsol+U single point, 2 runs (35 atoms, 6 k-points, spin-polarised): 33 to 73 s each on 4 vCPUs (AMD EPYC).", "Our DFT code, PBEsol+U search for the lowest filling of the orbitals (35 atoms, 6 k-points, spin-polarised, light settings): 4.8 min on 4 vCPUs (AMD EPYC).", "Our DFT code, r²SCAN+U single point with independent-particle optics, 2 runs (35 atoms, 105 k-points, spin-polarised): 2.2 min (1 k-point for the optics, 85 empty bands) and 80 min (138 empty bands) on 16 vCPUs (AMD EPYC).", "Together these used 75 vCPU-hours."]}}